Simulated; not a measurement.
{"formula": "C16H12N2O", "space_group": "P1", "property": "orbital make-up of the electronic states", "method": {"name": "r²SCAN+rVV10, with Löwdin's projections of the states", "program": "our DFT code", "known_error": "In our tests on 61 crystals, our DFT code and VASP agreed within 0.05 eV on a centre and 1 point on a share nine times in ten, but another choice of orbitals often changes a share by 10 to 60% of itself, and typically moves a centre by 0.1 eV, or by 0.3 for an early metal's d and 0.7 for a metal's p."}, "notes": ["Our DFT code projects the states on free atoms' orbitals, made orthogonal by Löwdin's method, and our own script averages over energy, so counts and shares are approximate.", "A shell's centre is the mean energy of the middle 80% of its filled states, over all its element's atoms, and its marks are the means around their 10% and 90% points. Its count includes its share of the bonds, so a formally empty shell has one too.", "Energies are from the valence-band top, and states are counted down to −12 eV. A shell may have gaps between its marks, so its centre is a mean and needn't be a level. Weight in a distant band can pull a mark far out, and the centre too.", "The shares of the highest filled and the lowest empty state are means over any states that are degenerate with them. Those within 0.3 eV can differ, since a flatter band nearby can outweigh that state.", "The rest of the states lies in shells that aren't named, such as most elements' outer s, or in no orbital, as between the atoms.", "The remaining notes are on the crystal's structure and ground state.", "In a crystal of molecules, the gap in r²SCAN+rVV10 was typically 35 to 45% narrower than by G₀W₀ in our tests."], "caution": "Some of these results are doubtful; see the notes after them.", "values": {"filled_shells": {"C 2p": {"electrons_per_atom": 2.8, "centre_eV": -4.61, "lower_mark_eV": -9.5, "upper_mark_eV": -0.9}, "H 1s": {"electrons_per_atom": 0.7, "centre_eV": -5.12, "lower_mark_eV": -10.2, "upper_mark_eV": -2.6}, "O 2p": {"electrons_per_atom": 4.2, "centre_eV": -4.71, "lower_mark_eV": -9.0, "upper_mark_eV": -0.9}, "N 2p": {"electrons_per_atom": 3.5, "centre_eV": -3.18, "lower_mark_eV": -4.3, "upper_mark_eV": -1.9}}, "shares_within_0.3_eV_of_the_valence_band_top_percent": {"C 2p": 88, "O 2p": 5, "H 1s": 5, "N 2p": 2, "the rest": 1}, "shares_within_0.3_eV_of_the_conduction_band_bottom_percent": {"C 2p": 72, "N 2p": 23, "O 2p": 2, "the rest": 3}, "shares_of_the_highest_filled_state_percent": {"C 2p": 88, "H 1s": 5, "O 2p": 4, "N 2p": 2, "the rest": 1}, "shares_of_the_lowest_empty_state_percent": {"C 2p": 71, "N 2p": 23, "O 2p": 2, "H 1s": 1, "the rest": 3}}, "structure": {"cell": {"a": 8.039, "b": 8.186, "c": 11.52, "alpha": 96.02, "beta": 110.62, "gamma": 111.05}, "sites": [["C", "1a", 0, 0, 0], ["C", "1a", 0.017, 0.3381, 0.7958], ["C", "1a", 0.107, 0.303, 0.314], ["C", "1a", 0.1092, 0.0336, 0.3801], ["C", "1a", 0.1799, 0.1725, 0.3264], ["C", "1a", 0.318, 0.7224, 0.644], ["C", "1a", 0.3879, 0.7931, 0.2742], ["C", "1a", 0.4426, 0.8319, 0.1725], ["C", "1a", 0.447, 0.5347, 0.1269], ["C", "1a", 0.4687, 0.9986, 0.1436], ["C", "1a", 0.4747, 0.7058, 0.1001], ["C", "1a", 0.5177, 0.2615, 0.764], ["C", "1a", 0.5232, 0.7368, 0.6955], ["C", "1a", 0.5237, 0.039, 0.0458], ["C", "1a", 0.5319, 0.746, 0.0016], ["C", "1a", 0.5555, 0.9132, -0.0252], ["C", "1a", 0.5828, 0.6351, 0.6278], ["C", "1a", 0.6337, 0.1917, 0.6041], ["C", "1a", 0.6634, 0.8541, 0.8151], ["C", "1a", 0.6714, 0.2592, 0.7308], ["C", "1a", 0.775, 0.6533, 0.679], ["C", "1a", 0.7901, 0.2039, 0.5732], ["C", "1a", 0.8568, 0.8754, 0.8698], ["C", "1a", 0.8648, 0.3347, 0.8286], ["C", "1a", 0.8803, 0.4355, 0.3426], ["C", "1a", 0.8943, 0.8802, 0.4872], ["C", "1a", 0.9035, 0.4133, 0.9562], ["C", "1a", 0.8967, 0.1575, 0.4104], ["C", "1a", 0.9104, 0.7719, 0.7982], ["C", "1a", 0.9624, 0.2976, 0.3558], ["C", "1a", 0.9659, 0.024, 0.4242], ["C", "1a", 0.9811, 0.2753, 0.6692], ["H", "1a", 0.0098, 0.9242, 0.0732], ["H", "1a", 0.0609, 0.7865, 0.8374], ["H", "1a", 0.1019, 0.2815, 0.6459], ["H", "1a", 0.1462, 0.0654, 1.0028], ["H", "1a", 0.1653, 0.3903, 0.8696], ["H", "1a", 0.1609, 0.4105, 0.2712], ["H", "1a", 0.1635, 0.9296, 0.3877], ["H", "1a", 0.2477, 0.6784, 0.7082], ["H", "1a", 0.292, 0.18, 0.293], ["H", "1a", 0.2302, 0.626, 0.5496], ["H", "1a", 0.3163, 0.8535, 0.6349], ["H", "1a", 0.4464, 0.0974, 0.1988], ["H", "1a", 0.4773, 0.5432, 0.5341], ["H", "1a", 0.4859, 0.1354, 0.529], ["H", "1a", 0.5436, 0.1681, 0.0233], ["H", "1a", 0.557, 0.6482, 0.9472], ["H", "1a", 0.7353, 0.3806, 0.2624], ["H", "1a", 0.7354, 0.8236, 0.4555], ["H", "1a", 0.8203, 0.5752, 0.6247], ["H", "1a", 0.9357, 0.771, 0.4677], ["H", "1a", 0.9755, 0.5535, 0.3243], ["H", "1a", 0.8619, 0.4781, 0.4286], ["H", "1a", 0.959, 0.9346, 0.5916], ["H", "1a", 0.9589, 0.1057, 0.0284], ["O", "1a", 0.6074, 0.9637, 0.8804], ["O", "1a", 0.7449, 0.1466, 0.4471], ["N", "1a", 0.3465, 0.7649, 0.359], ["N", "1a", 0.3992, 0.2694, 0.7962], ["N", "1a", 0.4224, 0.3947, 0.1476], ["N", "1a", 0.9345, 0.4815, 0.0595]], "relaxed_in": "r²SCAN+rVV10", "starting_structure": "a measured one from the Crystallography Open Database"}, "ground_state": {"method": "r²SCAN+rVV10", "program": "our DFT code", "energy_above_hull_meV_per_atom": 247, "magnetic_order": "none"}, "notes_on_the_results": {"notes": ["What a shell has below the lowest energy that is counted, as in the 2s bands of N, O and F, is left out, so its count can be short. That limit may run through a band here, so the marks and centres of H 1s may depend on it.", "The remaining notes are on the crystal's structure and ground state.", "The crystal's relaxation moved far from the starting structure.", "Its volume ends 7% smaller than in the measured structure from which it began. The calculation leaves out thermal and zero-point expansion."]}, "run_times": {"this_property": ["Our DFT code, r²SCAN+rVV10 single point with density of states (62 atoms, 48 k-points, 384-point k-mesh for the density of states): 5.3 min on 16 vCPUs (AMD EPYC)."]}}